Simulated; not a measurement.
{"series": "Guests making the same hops into vacancies of amorphous W₅₀Si₂₀N₃₀, in which only the guest changes", "guest": "La", "host": "amorphous W₅₀Si₂₀N₃₀", "what": "One La atom on a site of W, hopping into a vacancy of that site's element beside it. A real glass needn't diffuse by vacancies, which can close up, above all when it's warm.", "method": "Plane-wave PAW DFT in our DFT code, in neutral cells at the host's own lattice, with a Gaussian smearing of 0.1 eV and no vibrational terms. r²SCAN relaxed the atoms to about 0.025 eV/Å, and ran climbing-image elastic bands to 0.06, at the one k-point (¼, ¼, ¼) and without the program's default test that a top has only one unstable direction. Its energies are single points with a search for lower electronic states, on a shifted 2×2×2 mesh, with a smooth cutoff centred on 510 eV, and are extrapolated to no smearing. PBEsol and RPBE have the same structures, scaled to the host's volume in that functional, with no relaxation or search of their own, so a very low barrier can come out negative. They start from r²SCAN's state, or for a foreign guest from V to Ni afresh, with a moment on it.", "search": "The learned potential PET-MAD-S 1.6 tried 24 random vacancies, each with up to three of its nearest like atoms. 24 stayed open at both ends of a hop with a barrier, and each took its easiest such hop. r²SCAN ran 12 of them for the host's own atom, and these are among those that it confirmed. So they aren't a fair sample of all its sites, and probably favour that atom over a guest. A guest starts from that atom's band. The potential also relaxed three bowed paths for it, and r²SCAN ran the lowest that went another way, if that was about as low. Other neighbours' hops, and the vacancy's way back round the guest, weren't tried.", "definitions": "The substitution energy is that of exchanging a host atom for the guest, with both elements as reservoirs. It and the binding count from any lower state to which the host relaxed once its atom was put back (host_settled_by_eV). A vacancy's formation energy is against its own element too. The binding is positive where the guest makes the vacancy cheaper to form. The barrier is the path's top over its start. The activation over the host's own atom is the guest's barrier, less that atom's on the same hop and less the binding. An element's reference is its crystal, relaxed in each functional: double hexagonal close-packed La; body-centred cubic W. A rate is (kT/h) exp(−barrier/kT), with that prefactor assumed, for a guest that is already at the start. It ignores the hop back, and so is no rate of diffusion. Neighbours lie within 0.45 Å of the sum of the two covalent radii. Charges and volumes are Bader's, and are null where the program warned of unstable basins at or beside the guest, and for Be, whose charges proved erratic. Moments are Hirshfeld's, and in a host that is otherwise no magnet a small one on the cell alone may be an artefact. atoms_near lists those within 3.6 Å of the guest, by their x, y and z from it in Å. band is at the one k-point, and gives each image's distance of the guest from its start in Å, and its energy in eV. Of the other bands, an unfinished one was usually stopped as too high, so its top is no saddle, and one to no well ends under 0.05 eV below its top. band's_warnings are the program's own codes. estimated_change_at_a_relaxed_volume_eV comes from the pressures and the bulk modulus, and isn't included in any value.", "lab_check": "This sort of host hasn't been checked. In metallic glasses, changes between guests in the main method's mean activation over the host's own atom missed those in measured activation energies of diffusion by 105% of their size.", "known_errors": "Sites differ, and one guest's barriers in one host scatter by a median 60% of their mean. A missed path leaves a barrier too high. Twice as many bowed paths from another seed moved 48 barriers by a mean of 0.000 eV (0.0% of their mean size). Going from the one k-point to the mesh moved 1309 barriers of voids and vacancies by a mean of 0.05 eV (5% of their mean size), and a 3×3×3 mesh then moved 16 voids' barriers by a mean of 0.02 eV (1% of their mean size). VASP's r²SCAN, on the same structures, differed from 23 barriers by a mean of 0.005 eV (0.5% of their mean size). The test of a top's order left 13 voids' barriers unchanged, 12 of them in metallic glasses. Three more, in trial cells of nitrides, gave no comparison, as the repeat found a lower start. No larger cell was tried.", "note": "These cells have only 0.4 to 0.9 N beside each Si, against 2.2 to 3.2 in our W–Si–N glasses with more N. So fast a quench may leave too few Si–N bonds, and the effect on these values is untested.", "the_host": {"cells": "3 periodic cells with no surface, chosen from four or five for a low energy and no strong Bragg peak, though so small a cell can be partly ordered or demixed. Learned potentials quenched them from the melt (NEP89, under 1 GPa, at about 8 and 30 K/ps; PET-MAD-S 1.6 at about 200 K/ps), with springs to keep hot anions from pairing. The learned PET-MAD-S 1.6 annealed each briefly and kept whichever of 340 or more local disturbances, swaps of unlike atoms among them, lowered it, and r²SCAN relaxed it to about zero stress. Such a glass can still settle further, and a deposited film can be more porous, less pure or crystalline.", "atoms_in_a_cell": {"N": 33, "Si": 22, "W": 55}, "in_r²SCAN_without_spin": {"density_g_cm3": 13.04, "one_cell's_rough_bulk_modulus_GPa": 250, "states_at_the_Fermi_level_per_eV_and_atom": 0.35, "mean_Bader_charges_e": {"N": -1.6, "Si": 0.22, "W": 0.87}}}, "over_the_hops": {"on_W_sites": {"substitution_energy_eV": {"count": 4, "mean": {"r²SCAN": 0.61, "PBEsol": 0.59, "RPBE": 0.57}, "r²SCAN's_range": [-0.76, 2.84], "r²SCAN's_standard_error": 0.79, "methods'_agreement_beyond_0.05_eV": {"on_each_member's_sign": {"agree": 4, "disagree": 0}, "on_each_pair's_order": {"agree": 6, "disagree": 0}}}, "binding_to_the_vacancy_eV": {"count": 3, "mean": {"r²SCAN": 2.01, "PBEsol": 1.9, "RPBE": 1.85}, "r²SCAN's_range": [0.85, 3.1], "r²SCAN's_standard_error": 0.65, "methods'_agreement_beyond_0.05_eV": {"on_each_member's_sign": {"agree": 3, "disagree": 0}, "on_each_pair's_order": {"agree": 3, "disagree": 0}}}, "barrier_eV": null, "activation_over_the_host's_own_atom_eV": null}}, "hops": [{"hop": 1, "cell": 1, "between_sites_of": "W", "no_barrier": "From both sites the guest relaxed to within 1 Å of one place, so it makes no hop between them.", "doubts": ["Some of these results are doubtful; see the notes after them."], "substitution_energy_eV": {"r²SCAN": -0.76, "PBEsol": -0.72, "RPBE": -0.62}, "binding_to_the_vacancy_eV": {"r²SCAN": 3.1, "PBEsol": 2.9, "RPBE": 2.9}, "barrier_of_the_host's_own_atom_eV": {"r²SCAN": 0.62, "PBEsol": 0.72, "RPBE": 0.6}, "vacancy's_formation_energy_with_no_guest_eV": {"r²SCAN": 0.87, "PBEsol": 1.11, "RPBE": 0.58}, "host_settled_by_eV": {"r²SCAN": 1.01}, "in_r²SCAN": {"with_no_vacancy": {"distance_from_the_site_Å": 0.6, "neighbours": {"N": {"count": 6, "shortest_Å": 2.45, "mean_Å": 2.57}, "Si": {"count": 3, "shortest_Å": 3.03, "mean_Å": 3.19}, "W": {"count": 11, "shortest_Å": 2.95, "mean_Å": 3.5}}, "charge_e": 1.59, "volume_Å³": 17.3, "moment_μB": 0.0}, "at_the_start": {"neighbours": {"N": {"count": 5, "shortest_Å": 2.37, "mean_Å": 2.59}, "Si": {"count": 2, "shortest_Å": 3.24, "mean_Å": 3.25}, "W": {"count": 10, "shortest_Å": 3.07, "mean_Å": 3.45}}, "charge_e": 1.68, "volume_Å³": 18.9, "moment_μB": 0.0}}, "notes_on_the_results": {"doubts": ["The host settled by 1.0 eV around this guest, so its cell is no longer quite the one that other guests met."]}}, {"hop": 2, "cell": 2, "between_sites_of": "W", "no_barrier": "From both sites the guest relaxed to within 1 Å of one place, so it makes no hop between them.", "no_binding": "The guest's places with and without the vacancy are 1.6 Å apart, so the difference between two sites might count as binding.", "doubts": ["At the start, the guest lies over 1 Å from its place in the hop of the host's own atom."], "substitution_energy_eV": {"r²SCAN": 2.84, "PBEsol": 2.52, "RPBE": 2.63}, "barrier_of_the_host's_own_atom_eV": {"r²SCAN": 2.16, "PBEsol": 1.92, "RPBE": 2.09}, "vacancy's_formation_energy_with_no_guest_eV": {"r²SCAN": 1.07, "PBEsol": 1.34, "RPBE": 0.92}, "in_r²SCAN": {"with_no_vacancy": {"distance_from_the_site_Å": 0.4, "neighbours": {"N": {"count": 2, "shortest_Å": 2.22, "mean_Å": 2.7}, "Si": {"count": 5, "shortest_Å": 2.78, "mean_Å": 3.03}, "W": {"count": 10, "shortest_Å": 2.66, "mean_Å": 3.32}}, "charge_e": 1.1, "volume_Å³": 18.2, "moment_μB": 0.0}, "at_the_start": {"neighbours": {"N": {"count": 4, "shortest_Å": 2.58, "mean_Å": 2.73}, "Si": {"count": 5, "shortest_Å": 2.7, "mean_Å": 3.22}, "W": {"count": 12, "shortest_Å": 2.83, "mean_Å": 3.53}}, "charge_e": 1.47, "volume_Å³": 19.2, "moment_μB": 0.0, "atoms_near": "N 0.54 0.07 -2.52; Si -1.06 -2.24 -1.07; N 2.40 0.47 1.26; N -2.11 0.66 -1.73; N 2.06 -1.83 -0.54; W 1.14 2.19 1.38; Si -1.34 2.15 1.90; Si 3.16 -0.55 -0.03; W -2.84 1.53 -0.04; W 1.16 -1.84 -2.48; W -0.61 3.34 -0.32; W -3.11 -1.42 0.35; Si -2.67 0.22 2.16; W 0.87 -3.39 0.01; W -1.39 -0.48 -3.20; Si -1.31 -2.98 1.47"}}}, {"hop": 3, "cell": 2, "between_sites_of": "W", "no_barrier": "From both sites the guest relaxed to within 1 Å of one place, so it makes no hop between them.", "doubts": ["At the start, the guest lies over 1 Å from its place in the hop of the host's own atom."], "substitution_energy_eV": {"r²SCAN": -0.23, "PBEsol": -0.08, "RPBE": -0.31}, "binding_to_the_vacancy_eV": {"r²SCAN": 2.1, "PBEsol": 2.09, "RPBE": 1.86}, "barrier_of_the_host's_own_atom_eV": {"r²SCAN": 0.49, "PBEsol": 0.6, "RPBE": 0.44}, "in_r²SCAN": {"with_no_vacancy": {"distance_from_the_site_Å": 0.7, "neighbours": {"N": {"count": 4, "shortest_Å": 2.26, "mean_Å": 2.35}, "Si": {"count": 2, "shortest_Å": 3.27, "mean_Å": 3.3}, "W": {"count": 10, "shortest_Å": 3.01, "mean_Å": 3.32}}, "charge_e": 1.64, "volume_Å³": 17.4, "moment_μB": 0.0}, "at_the_start": {"neighbours": {"N": {"count": 5, "shortest_Å": 2.39, "mean_Å": 2.61}, "Si": {"count": 1, "shortest_Å": 3.19, "mean_Å": 3.19}, "W": {"count": 9, "shortest_Å": 3.14, "mean_Å": 3.41}}, "charge_e": 1.7, "volume_Å³": 19.3, "moment_μB": 0.0, "atoms_near": "N 1.37 -1.95 -0.07; N -2.02 1.38 0.03; N -1.62 -1.85 -0.48; N -0.68 0.23 -2.64; N 2.28 0.41 -1.90; W -0.05 -3.12 -0.30; W -2.38 0.80 1.95; Si 0.77 2.34 2.02; W -0.84 3.08 0.32; W 0.79 1.63 -2.65; W 3.08 -1.04 -0.48; N -0.04 -2.57 -2.29; W -2.25 -2.27 1.47; W -1.91 -1.42 -2.60"}}}, {"hop": 4, "cell": 3, "between_sites_of": "W", "no_barrier": "From both sites the guest relaxed to within 1 Å of one place, so it makes no hop between them.", "doubts": ["At the start, the guest lies over 1 Å from its place in the hop of the host's own atom."], "substitution_energy_eV": {"r²SCAN": 0.6, "PBEsol": 0.65, "RPBE": 0.58}, "binding_to_the_vacancy_eV": {"r²SCAN": 0.85, "PBEsol": 0.72, "RPBE": 0.79}, "barrier_of_the_host's_own_atom_eV": {"r²SCAN": 1.58, "PBEsol": 1.82, "RPBE": 1.44}, "vacancy's_formation_energy_with_no_guest_eV": {"PBEsol": 1.72, "RPBE": 1.43}, "in_r²SCAN": {"with_no_vacancy": {"distance_from_the_site_Å": 0.4, "neighbours": {"N": {"count": 3, "shortest_Å": 2.4, "mean_Å": 2.61}, "Si": {"count": 3, "shortest_Å": 2.81, "mean_Å": 2.89}, "W": {"count": 12, "shortest_Å": 2.99, "mean_Å": 3.45}}, "charge_e": 1.39, "volume_Å³": 18.3, "moment_μB": 0.0}, "at_the_start": {"neighbours": {"N": {"count": 4, "shortest_Å": 2.52, "mean_Å": 2.88}, "Si": {"count": 3, "shortest_Å": 2.8, "mean_Å": 2.86}, "W": {"count": 13, "shortest_Å": 2.92, "mean_Å": 3.61}}, "charge_e": 1.4, "volume_Å³": 19.4, "moment_μB": 0.0, "atoms_near": "N -0.17 -1.20 -2.20; Si -1.77 -0.35 2.14; Si 1.34 1.74 -1.87; Si -2.83 -0.19 -0.56; N 1.25 -2.60 0.41; W 2.61 -1.07 0.73; N -0.94 2.77 -0.29; W -2.35 1.87 0.83; N -2.23 0.38 -2.17; W 1.64 -0.60 -2.64; W 0.44 -2.15 2.59; W 2.55 1.99 1.42; W -2.60 -2.36 0.69"}}}], "run_times": ["r²SCAN relaxations and elastic bands in our DFT code, for a hop into a vacancy, 4 runs (109 atoms): 31 to 70 s each on one H200.", "searches for lower electronic states, and single points in r²SCAN, PBEsol and RPBE, in our DFT code, 4 runs (109 atoms): 2,200 to 2,543 s each on 16 vCPUs (AMD EPYC).", "a search for paths on the learned potential PET-MAD-S 1.6, 4 runs (109 atoms): 77 to 616 s each on 4 vCPUs (AMD EPYC, Intel Xeon).", "r²SCAN relaxations and elastic bands in our DFT code, for a hop into a vacancy, 4 runs (109 atoms): 21 to 26 s each on one H100.", "searches for lower electronic states, and single points in r²SCAN, PBEsol and RPBE, in our DFT code, 9 runs (109 to 110 atoms): 29 to 54 s each on one H100.", "r²SCAN relaxations in our DFT code, of a guest on the host's site, 4 runs (110 atoms): 267 to 400 s each on 8 vCPUs (AMD EPYC 9755).", "r²SCAN relaxation of an element's crystal in our DFT code, 2 runs (1 to 4 atoms): 9 to 338 s each on 8 vCPUs (AMD EPYC).", "PBEsol relaxation of an element's crystal in our DFT code, 2 runs (1 to 4 atoms): 7 to 19 s each on 8 vCPUs (AMD EPYC).", "RPBE relaxation of an element's crystal in our DFT code, 2 runs (1 to 4 atoms): 8 to 20 s each on 8 vCPUs (AMD EPYC).", "searches for lower electronic states, and single points in r²SCAN, PBEsol and RPBE, in our DFT code, 3 runs (110 atoms): 29 to 40 s each on one H200."]}